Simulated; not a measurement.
{"formula": "Mg2AgSn", "space_group": "P4/mmm", "property": "Mössbauer parameters", "of": {"nucleus": "119Sn"}, "method": {"name": "r²SCAN", "program": "dft", "known_error": "In our tests its isomer shifts missed 27 measured ones by 0.12 mm/s on average, and its splittings were typically a quarter off, and too large for tin(II)."}, "notes": ["The parameters are for atoms at rest. Velocities are for the γ ray of 23.87 keV. The splitting has the sign of eQVzz, for the excited level's tabulated quadrupole moment Q of −132 mb (Stone, IAEA, INDC(NDS)-0833, 2021).", "The isomer shift is against CaSnO₃ or SnO₂, from the density at the nucleus by a straight line that is fitted to the measured shifts of 27 sites. How well it ranks similar crystals hasn't been tested.", "Spin–orbit coupling is left out, which can move the gradients at and beside Sn. In our tests it moved some heavy elements' by next to nothing, and Bi's in Bi₂Se₃ by over half."], "caution": "The crystal's structure or ground state is in some doubt; see the notes after the results.", "values": {"sites": {"Sn": {"isomer_shift_mm_per_s": 2.53, "quadrupole_splitting_mm_per_s": 0.37, "Vzz_1e21_V_per_m2": -4.49, "asymmetry": 0, "Vzz_axis": "along c"}}}, "structure": {"cell": {"a": 3.314, "c": 7.595}, "sites": [["Mg", "2g", 0, 0, 0.2158], ["Ag", "1c", 0.5, 0.5, 0], ["Sn", "1d", 0.5, 0.5, 0.5]], "relaxed_in": "r²SCAN", "starting_structure": "a calculated one from the Alexandria database"}, "ground_state": {"method": "r²SCAN", "program": "dft", "energy_above_hull_meV_per_atom": 91, "magnetic_order": "none"}, "notes_on_the_results": {"notes": ["By Löwdin's projections, Sn's valence shell holds 1.78 s and 3.37 p electrons, of which the p orbital along the axis of Vzz holds 1.34 electrons, and the two across it 1.02 each on average. These counts move charge from anions to cations, so they compare only between sites with like neighbours, and to about 0.03 electron. In our tests such counts followed large changes of a gradient, but not always those of about 10%. In a few test crystals an s electron was worth about +3.6 mm/s of shift, and a p electron −0.4.", "The remaining notes are on the crystal's structure and ground state.", "Learned potentials relaxed some other structures of this formula and put them higher, and DFT didn't calculate them, so one may still be lower."]}, "run_times": {"this_property": ["r²SCAN single point with electric field gradients (4 atoms, 11,560 k-points): 13 s on 16 vCPUs (AMD EPYC).", "r²SCAN single point with electric field gradients (4 atoms, 4,732 k-points): 24 s on 4 vCPUs (AMD EPYC).", "r²SCAN single point (4 atoms, 2,352 k-points): 18 s on 4 vCPUs (AMD EPYC).", "Together these used 6.3 vCPU-minutes."]}}